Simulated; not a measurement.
{"step": "CH2CCHC* → CH2C* + CHC*", "face": "Ir(111)", "about": "Part of a network of reactions for the thermal atomic layer deposition of Ir on itself. The slab was cut from the crystal at rev-vdW-DF2's lattice (a = 3.859 Å), and is 11.1 Å thick, with its lowest 67% of atoms held. In rev-vdW-DF2's tests of this slab with Cl, CO and an adatom, a finer k-mesh than the energies' moved an energy of adsorption by up to 0.02 eV (1.0%), a wider cell (where the site was the same) by 0.05 eV (2.3%), and more held layers by 0.06 eV (2.9%), where the percentages are of those energies' mean size.", "method": "Plane-wave PAW DFT in our DFT code. rev-vdW-DF2 made the structures and vibrations, from starts that learned potentials proposed, and r²SCAN+rVV10, optB88-vdW and RPBE are single points on those structures. optB88-vdW is close kin to rev-vdW-DF2, so their agreement shows little, and RPBE has no dispersion, so it binds large fragments too weakly. A star marks what is adsorbed. Each fragment is alone in its cell on a clean face, where a film that grows is crowded and rough. Energies are electronic, with no zero-point energy unless they say so. The slab is Ir96, with its lowest 64 atoms held, in a cell of 1.03 nm² by 27.5 Å, with a dipole correction. Its k-mesh is 2×2 shifted for structures and 3×3 shifted for energies, which are extrapolated from a Gaussian smearing of 0.2 eV. Each energy had a search for lower electronic states. rev-vdW-DF2's also tested for a magnet, and the other methods have spin only where it found one. Wavenumbers are with the slab held still, so by the reduced mass the stretch of a bond to one of its atoms is too low, by up to about half where that atom is much the lighter. Reactants and products are each at their lowest found, and apart, from runs that aren't among those timed here. Atoms count as bonded within 1.22 times the sum of their covalent radii plus 0.1 Å, and hollows of different stacking aren't told apart.", "search": "The learned potential PET-MAD began 18 scans and 40 guesses with the bonds half made, and refined the lowest, which it also tried at 24 other places. Another learned potential climbed from 32 copies of the lowest tops. DFT tried 3 of the lowest paths, and a lower one may exist. Moves between sites and conformers are taken to be faster than the step. One calculator jumped between all these structures, which is the likely cause of any warning on its trajectory's energy.", "known_errors": ["Against 15 barriers of small molecules on Ru, Rh, Ir and NiAl, derived from measurements (three are those of functionals that match molecular beams, one of them RPBE), the mean absolute error was 0.41 eV (46% of the mean size) in rev-vdW-DF2, 0.50 (55%) in r²SCAN+rVV10, 0.35 (39%) in optB88-vdW and 0.16 (18%) in RPBE. On average rev-vdW-DF2 put the 7 from the gas 0.56 eV (77%) too low, the 5 splittings on the surface 0.29 eV (31%) too low and the 3 recombinations 0.28 eV (22%) too high. In rev-vdW-DF2, 29 differences between them of over 0.2 eV (0.87 on average) were 58% off, and 86% had the right sign. So rev-vdW-DF2 missed our pass mark (0.2 eV and 25%, with differences under 50% off and 85% right in sign). RPBE met it. Trends between faces are barely tested. No measured case had a halogen, a precursor or a large ligand, or was on Mo or a silicide.", "A random 162 steps were searched again on PET-MAD alone, about three times as hard and from another seed. In rev-vdW-DF2 its top was over 0.1 eV lower (about 14% of a typical barrier) in 24, and that much higher in 11. Only 10 of the lower ones were converged saddles that lead to the products, and those were at most 0.5 eV lower.", "As a test of the program alone, VASP made r²SCAN+rVV10 single points on the same structures for 1099 steps of smaller fragments without spin. Its barriers differed from our DFT code's by a mean 0.004 eV (0.6% of their mean size), and by at most 0.03."], "outcome": "The top is a saddle that was converged on DFT's forces, with a negative curvature along its mode. DFT relaxations from its two sides gave the structures before and after it. Those could stop at 0.05 eV/Å, so either may be a shelf and no true minimum.", "top_above_the_reactants_eV": {"rev-vdW-DF2": 1.46, "r²SCAN+rVV10": 1.49, "optB88-vdW": 1.48, "RPBE": 1.47, "range": "0.03 eV, 2% of their mean size (0.03 eV without RPBE)"}, "reaction_energy_eV": {"rev-vdW-DF2": 0.3, "r²SCAN+rVV10": 0.19, "optB88-vdW": 0.32, "RPBE": 0.24, "range": "0.13 eV, 50% of their mean size (0.13 eV without RPBE)", "signs": "agree"}, "rates": {"about": "By transition-state theory, at kT/h over the highest in free energy of the top and the two sides, with no tunnelling, diffusion or count of equivalent paths. Where two fragments meet, a constant is per site, and is to be multiplied by both coverages. The adsorbate's atoms vibrate harmonically on a rigid slab, with imaginary modes and those under 50 cm⁻¹ raised to that, which understates the entropy of what is loosely bound.", "°C": [200, 300, 400], "forward": {"rev-vdW-DF2_zero_point_change_to_the_top_eV": -0.11, "rev-vdW-DF2_prefactor_over_the_top_at_300_°C_per_s": "2.4e+13", "log10_rate_constant_per_s": {"rev-vdW-DF2": [-1.1, 1.6, 3.4], "r²SCAN+rVV10": [-1.5, 1.2, 3.1], "optB88-vdW": [-1.3, 1.4, 3.3], "RPBE": [-1.1, 1.5, 3.4], "range": [0.4, 0.4, 0.3], "range_without_RPBE": [0.4, 0.4, 0.3]}}, "backward": {"rev-vdW-DF2_zero_point_change_to_the_top_eV": -0.04, "rev-vdW-DF2_prefactor_over_the_top_at_300_°C_per_s": "5.9e+12", "log10_rate_constant_per_s": {"rev-vdW-DF2": [0.7, 2.9, 4.4], "r²SCAN+rVV10": [-0.8, 1.6, 3.3], "optB88-vdW": [0.8, 2.9, 4.4], "RPBE": [0.1, 2.3, 3.9], "range": [1.6, 1.3, 1.1], "range_without_RPBE": [1.6, 1.3, 1.1]}}}, "in_rev-vdW-DF2": {"apart": {"CH2CCHC*": "C to 3 Ir; C to 1 Ir (×2); C to 2 Ir", "CH2C*": "C to 3 Ir; C to 1 Ir", "CHC*": "C to 3 Ir; C to 2 Ir"}, "along_the_path": {"before": {"eV_against_the_top_on_the_structures_mesh": -1.42, "parting_C2–C4_Å": 1.45, "bonded": "C to 3 Ir; C to 1 Ir (×2); C to 2 Ir"}, "top": {"eV_against_the_top_on_the_structures_mesh": 0.0, "parting_C2–C4_Å": 2.09, "bonded": "C to 3 Ir (×2); C to 1 Ir (×2)"}, "after": {"eV_against_the_top_on_the_structures_mesh": -0.86, "parting_C2–C4_Å": 3.08, "bonded": "C to 3 Ir (×2); C to 2 Ir; C to 1 Ir"}}, "at_the_top": {"bonds_to_the_slab_Å": {"C1–Ir(s)": [1.99, 2.05, 2.23], "C2–Ir(s)": [2.08], "C4–Ir(s)": [1.99, 2.11, 2.18], "C5–Ir(s)": [2.18]}, "own_bonds_Å": {"C1–C2": 1.36, "C2–H3": 1.09, "C4–C5": 1.43, "C5–H6": 1.09, "C5–H7": 1.09}, "bader_charge_e": -0.63, "bader_charges_e": {"C1": -0.32, "C2": -0.16, "H3": 0.14, "C4": -0.33, "C5": -0.07, "H6": 0.07, "H7": 0.05}, "work_function_eV": {"clean": 5.75, "with_it": 4.97}, "d_band_centre_of_the_bonded_atoms_when_clean_eV": -2.13, "largest_move_of_a_slab_atom_Å": 0.16, "wavenumbers_cm-1": "462i 216 252 288 364 397 399 438 470 496 582 722 907 928 979 1201 1322 1403 3002 3085 3156", "structure_Å": "C1 0.00 0.00 1.36; C2 1.02 -0.53 2.08; H3 1.50 -0.42 3.05; C4 1.45 -2.46 1.41; C5 2.49 -3.03 2.21; H6 2.30 -3.99 2.69; H7 3.16 -2.36 2.76; Ir(s) -1.25 -0.84 0.06; Ir(s) 1.68 -0.80 0.13; Ir(s) 0.20 1.59 0.08; Ir(s) 0.16 -3.22 0.10; Ir(s) 3.01 -3.23 0.10"}}, "run_times": ["a search for a fragment's poses with the learned potential PET-MAD (103 atoms): 568 s on 16 vCPUs (Intel Xeon).", "a search for a step's saddles with the learned potential PET-MAD (103 atoms): 1,184 s on 16 vCPUs (Intel Xeon).", "rev-vdW-DF2 search for a saddle and its ends in our DFT code, with the learned potential PET-MAD choosing the steps, 2 runs (103 atoms): 881 to 2,084 s each on 16 vCPUs (AMD EPYC, Intel Xeon).", "rev-vdW-DF2 relaxation of a slab in our DFT code (96 atoms): 58 s on 16 vCPUs (AMD EPYC).", "rev-vdW-DF2 single point on a slab in our DFT code, with a search for lower electronic states, 3 runs (96 to 103 atoms): 30 to 786 s each on 16 vCPUs (AMD EPYC, Intel Xeon).", "r²SCAN+rVV10 single point on a slab in our DFT code, with a search for lower electronic states, 2 runs (96 to 103 atoms): 206 to 253 s each on 16 vCPUs (AMD EPYC).", "optB88-vdW single point on a slab in our DFT code, with a search for lower electronic states, 2 runs (96 to 103 atoms): 52 to 75 s each on 16 vCPUs (AMD EPYC).", "RPBE single point on a slab in our DFT code, with a search for lower electronic states, 2 runs (96 to 103 atoms): 39 to 57 s each on 16 vCPUs (AMD EPYC).", "searches for saddles and their ends with a learned potential, and not DFT (103 atoms): 14 s on one shared H100.", "rev-vdW-DF2 force constants of an adsorbate by finite differences in our DFT code, 2 runs (103 atoms): 527 to 663 s each on 16 vCPUs (AMD EPYC)."]}